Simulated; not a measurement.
{"formula": "ZnSnAs2", "space_group": "I-42d", "property": "the elastic constants, and the bulk, shear and Young's moduli, in a hybrid", "method": {"name": "small strains in a hybrid, starting from the crystal as relaxed in HSEsol", "program": "dft", "run_in": "HSEsol", "as_run": ["The DFT code strained the relaxed crystal in HSEsol. Its stresses are corrected for a coarse k-mesh by runs of r²SCAN."], "in_general": "The crystal is strained slightly along each independent direction, in the hybrid that relaxed it and its own magnetic order. Each cell's atoms are relaxed on a coarse k-mesh, and r²SCAN's change of stress on a fine one corrects for that, except in a magnetic or correlated insulator, or where a strain nearly closes r²SCAN's gap. The moduli are Hill's means at 0 K. The DFT code relaxes the crystal and each strained cell's atoms, and gives the stresses. Our own scripts combine them and fit the constants."}, "notes": ["The DFT code strained the relaxed crystal in HSEsol. Its stresses are corrected for a coarse k-mesh by runs of r²SCAN."], "values": {"bulk_modulus_in_GPa": 66, "shear_modulus_in_GPa": 37, "Young's_modulus_in_GPa": 93}, "structure": {"cell": {"a": 5.825, "c": 11.667}, "sites": [["Zn", "4a", 0, 0, 0], ["Sn", "4b", 0, 0, 0.5], ["As", "8d", 0.2288, 0.25, 0.125]], "relaxed_in": "HSEsol", "starting_structure": "a measured one from the Crystallography Open Database"}, "notes_on_the_results": {"notes": ["Elastic constants in GPa (atoms relaxed under strains of about 1%, x along a and y in the plane of a and b): C₁₁ = 98.2, C₁₂ = 49.8, C₁₃ = 49.7, C₃₃ = 101, C₄₄ = 48.4, C₆₆ = 48.1.", "A polycrystal, by Hill's mean: bulk modulus 66.2 GPa, shear modulus 36.9 GPa, Young's modulus 93.3 GPa, Poisson's ratio 0.27.", "Held at the hybrid's lattice and not its own, and with its atoms relaxed, r²SCAN gives a bulk modulus of 68.8 GPa and a shear modulus of 36.3 GPa."]}, "run_times": {"this_calculation": ["r²SCAN relaxation in a fixed cell for the elastic constants, 5 runs (8 atoms, 12×12×12 k-mesh): from 84 s (3 steps) to 3.7 min (6 steps) on 16 vCPUs (AMD EPYC), summing to 14 min.", "HSEsol relaxation in a fixed cell for the elastic constants, 4 runs (8 atoms, 75 k-points, 2 steps): 2.8 to 5.1 min each on 16 vCPUs, summing to 15 min.", "r²SCAN single point for the elastic constants, 4 runs (8 atoms, 75 k-points): 6 to 8 s each on 4 vCPUs (AMD EPYC), summing to 28 s.", "r²SCAN single point for the elastic constants, 4 runs (8 atoms, 12×12×12 k-mesh): 24 to 37 s each on 16 vCPUs (AMD EPYC), summing to 2.0 min.", "Together these used 8.3 vCPU-hours."]}}